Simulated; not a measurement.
{"material": "Ti₃Ir on CdSe(10-10)", "family": "metallic compounds on III–V and II–VI semiconductors", "design": {"semiconductor": "CdSe", "face": "(10-10)", "contact": "Ti3Ir"}, "name": "Ti₃Ir on CdSe(10-10)", "semiconductor": "CdSe", "semiconductor_face": "(10-10)", "contact": "Ti3Ir", "contact_structure": "relaxed from COD 1537950", "contact_space_group": "Pm-3n", "spin": "none, so any magnetic order is left out", "terminating_element": null, "segregated_element": null, "method": "Periodic cells of alternating semiconductor and contact, each with two interfaces and its own orientation of the contact, which takes the strain. The learned potential PET-MAD chose each cell's endings and arrangement. Our DFT code then relaxed all but the semiconductor's middle in r²SCAN (PAW, 480 eV). A barrier joins r²SCAN's Fermi level to the bulk's HSE06 band edges through the electrostatic potential in that middle, with spin–orbit coupling in the valence edge. It and the interface energy are means of the cell's two interfaces. The interface energy is against the bulk semiconductor and the strained contact, whose strain energy is the learned potential's, at the chemical potentials given, which are in the middle of any range that is left free, and against the pure element for any added atoms. That with no reservoir has each cell at the potentials that favour it least, of those that the two crystals allow. A relaxation has settled once its forces are under 0.12 eV/Å and the next step promises under 0.03 eV, or once they are under 0.35 eV/Å and two steps have gained under 0.03 eV.", "check_against_measurements": {"summary": "This method failed its comparison with measurements on such contacts. Against 47 published barriers of cleanly laid contacts on III–V crystals, nearly all pure metals and two on an antimony-covered face, it was 0.30 eV off (root mean square), and 0.19 eV too low on average. The difference between two contacts on one crystal was 0.22 eV off, which is worse than the 0.17 eV of predicting none, though the difference between two semiconductors under one metal did beat that. These compounds, the ordered alloys and interface energies are unchecked. So these values are this method's, and aren't known to be a real contact's.", "properties": {}}, "notes": ["every interface is clean and at 0 K; the search lets the outer 3 to 4 Å of each crystal mix, which for a reactive metal can take up most or all of the contact, as that may be only 11 Å thick", "the search is short and can miss the lowest arrangement, and the barriers have no image lowering or band bending", "the k-mesh is shifted to leave out the zone's centre, so states at a band's very edge aren't sampled; a negative barrier means that the Fermi level lies in the band, and its size is rough", "VASP supplied the band edges' small steps from the k-mesh to the true extrema, and the spin–orbit shift", "the comparison with measurements above has no II–VI crystal; in a separate one, electron barriers on ZnS, ZnTe and CdTe were nearly 0.4 eV too low"], "caution": "Some of these results are doubtful; see the notes after them.", "electron_barrier_eV": -0.21, "hole_barrier_eV": 1.62, "hse06_band_gap_eV": 1.41, "interface_energy_J_per_m2": -0.16, "interface_energy_with_no_reservoir_J_per_m2": 0.51, "values_are": "means over the cells", "cells_without_a_result": 0, "barrier_standard_error_eV": 0.22, "barrier_standard_error_is": "from the difference between a cell's two interfaces", "chemical_potentials_against_the_elements_eV": {"Cd": -0.76, "Se": -0.76, "Ti": -0.41, "Ir": -1.24}, "cells": [{"contact_face": "(111)", "contact_strains_percent": [6.6, 0.3], "area_angstrom2": 92.4, "formula": "Cd36Ir18Se43Ti60", "electron_barrier_eV": -0.21, "hole_barrier_eV": 1.62, "interface_energy_J_per_m2": -0.16, "rough_electron_barriers_at_the_semiconductors_upper_and_lower_faces_from_the_field_in_its_middle_eV": [-0.43, 0.01], "depth_of_the_deepest_atom_whose_bonding_differs_from_the_bulks_angstrom": 4.4, "k_mesh": [4, 2, 1], "largest_force_eV_per_angstrom": 0.074, "relaxation_settled": true, "thickest_mixed_layer_angstrom": 0.0, "contact_atoms": 78, "contact_atoms_over_3.6_angstrom_from_the_semiconductors": 50, "structure_from_the_learned_potential": {"lattice_angstrom": [[0.0, 7.089, 0.0], [-13.038, 0.0, 0.0], [4.594, 0.213, 38.032]], "species": ["Ti", "Ti", "Ti", "Ti", "Ti", "Ti", "Ir", "Ir", "Ti", "Ti", "Ti", "Ti", "Ti", "Ti", "Ir", "Ir", "Ti", "Ti", "Ti", "Ti", "Ti", "Ti", "Se", "Se", "Se", "Se", "Se", "Cd", "Cd", "Se", "Cd", "Cd", "Se", "Se", "Cd", "Se", "Cd", "Cd", "Se", "Cd", "Se", "Cd", "Se", "Cd", "Se", "Cd", "Se", "Cd", "Se", "Cd", "Se", "Cd", "Se", "Cd", "Se", "Cd", "Se", "Cd", "Se", "Cd", "Se", "Cd", "Se", "Cd", "Se", "Cd", "Se", "Cd", "Se", "Cd", "Se", "Cd", "Se", "Cd", "Se", "Cd", "Se", "Cd", "Se", "Cd", "Se", "Cd", "Se", "Cd", "Se", "Cd", "Cd", "Se", "Se", "Se", "Cd", "Cd", "Cd", "Cd", "Se", "Se", "Se", "Se", "Se", "Se", "Se", "Ti", "Ti", "Ti", "Ti", "Ti", "Ti", "Ir", "Ir", "Ti", "Ti", "Ti", "Ti", "Ti", "Ti", "Ir", "Ir", "Ti", "Ti", "Ti", "Ti", "Ti", "Ti", "Ir", "Ir", "Ti", "Ti", "Ti", "Ti", "Ti", "Ti", "Ir", "Ir", "Ti", "Ti", "Ti", "Ti", "Ti", "Ti", "Ir", "Ir", "Ti", "Ti", "Ti", "Ti", "Ti", "Ti", "Ir", "Ir", "Ti", "Ti", "Ti", "Ti", "Ti", "Ti", "Ir", "Ir"], "cartesian_positions_angstrom": [[-3.823, 2.907, -15.467], [-0.636, 2.876, -15.444], [-2.226, 5.49, -15.432], [-8.763, 1.848, -15.371], [-7.125, 6.413, -15.353], [-10.367, 6.455, -15.359], [-6.563, 3.708, -14.574], [-13.111, 0.214, -14.607], [-9.346, 4.554, -14.185], [-12.494, 4.726, -14.178], [-2.691, 1.022, -14.189], [-11.052, 1.98, -14.063], [-5.972, 1.06, -13.997], [-4.432, 5.63, -13.91], [-2.288, 3.689, -13.476], [-8.732, 0.191, -13.202], [-8.185, 2.686, -12.676], [-6.867, 5.395, -12.651], [-4.711, 2.984, -12.599], [-0.388, 2.156, -12.596], [-1.529, 6.172, -12.59], [-11.415, 6.543, -12.386], [-4.052, 0.542, -12.17], [-9.198, 5.11, -11.679], [-12.643, 4.448, -11.662], [-10.289, 1.586, -11.619], [-4.992, 4.908, -11.07], [-6.914, 0.706, -11.016], [-2.333, 3.605, -10.718], [-0.577, 0.515, -10.674], [-6.982, 3.254, -9.965], [-6.49, 0.076, -8.374], [-10.886, 4.331, -8.388], [-2.166, 4.329, -8.211], [-2.028, 6.993, -8.217], [-6.617, 4.504, -7.763], [-10.828, 6.774, -7.648], [-8.947, 3.522, -6.846], [-8.653, 0.88, -6.895], [-4.334, 3.464, -6.874], [-4.256, 0.804, -7.023], [-12.925, 3.597, -6.926], [-13.009, 0.9, -6.877], [-4.346, 7.088, -4.391], [-4.346, 4.424, -4.391], [-13.038, 7.088, -4.391], [-13.038, 4.424, -4.391], [-8.692, 7.088, -4.391], [-8.692, 4.424, -4.391], [-6.519, 3.544, -3.136], [-6.519, 0.879, -3.136], [-2.173, 3.544, -3.136], [-2.173, 0.879, -3.136], [-10.865, 3.544, -3.136], [-10.865, 0.879, -3.136], [-2.173, 7.088, -0.627], [-2.173, 4.424, -0.627], [-10.865, 7.088, -0.627], [-10.865, 4.424, -0.627], [-6.519, 7.088, -0.627], [-6.519, 4.424, -0.627], [-4.346, 3.544, 0.627], [-4.346, 0.879, 0.627], [-13.038, 3.544, 0.627], [-13.038, 0.879, 0.627], [-8.692, 3.544, 0.627], [-8.692, 0.879, 0.627], [-13.038, 7.088, 3.136], [-13.038, 4.424, 3.136], [-8.692, 7.088, 3.136], [-8.692, 4.424, 3.136], [-4.346, 7.088, 3.136], [-4.346, 4.424, 3.136], [-2.173, 3.544, 4.391], [-2.173, 0.879, 4.391], [-10.865, 3.544, 4.391], [-10.865, 0.879, 4.391], [-6.519, 3.544, 4.391], [-6.519, 0.879, 4.391], [-11.067, 7.039, 6.812], [-10.981, 4.378, 6.92], [-6.467, 7.058, 6.829], [-6.322, 4.381, 7.003], [-2.135, 6.992, 6.88], [-2.211, 4.325, 6.955], [-8.659, 3.447, 7.499], [-4.201, 3.344, 8.455], [-8.779, 0.866, 7.866], [-13.082, 0.826, 8.268], [-4.357, 0.699, 8.289], [-0.124, 3.484, 8.515], [-12.635, 5.784, 9.89], [-5.721, 6.796, 10.307], [-8.28, 0.561, 10.377], [-2.422, 3.659, 10.839], [-5.882, 4.206, 11.126], [-10.306, 6.074, 11.489], [-8.945, 2.952, 11.698], [-1.509, -0.188, 11.768], [-12.401, 2.538, 11.9], [-4.432, 0.65, 12.476], [-7.99, 5.391, 12.51], [-0.5, 4.832, 12.674], [-3.802, 4.66, 12.714], [-6.878, 1.697, 12.759], [-1.806, 2.161, 12.729], [-10.376, 1.158, 12.76], [-12.868, 0.412, 13.565], [-6.152, 4.041, 13.744], [-10.452, 5.69, 14.155], [-2.599, 6.595, 14.208], [-9.059, 2.993, 14.307], [-4.0, 2.238, 14.391], [-5.844, 6.792, 14.368], [-12.296, 3.134, 14.373], [-8.457, 0.44, 14.765], [-1.953, 4.003, 14.816], [-12.835, 5.808, 15.47], [-7.891, 4.92, 15.513], [-1.404, 1.314, 15.593], [-11.246, 1.252, 15.611], [-6.312, 2.323, 15.679], [-4.675, 4.897, 15.69], [-10.63, 3.991, 16.232], [-4.124, 0.458, 16.34], [-10.066, 6.638, 16.939], [-3.526, 3.139, 17.076], [-8.478, 2.12, 17.022], [-1.964, 5.705, 17.004], [-6.894, 6.639, 17.109], [-0.407, 3.114, 17.058], [-6.299, 3.998, 17.754], [-12.828, 0.429, 17.692], [-5.704, 1.333, 18.422], [-12.25, 4.888, 18.348], [-10.667, 2.304, 18.369], [-4.124, 5.86, 18.459], [-9.073, 4.861, 18.386], [-2.535, 1.319, 18.459], [-8.484, 0.438, 19.102], [-1.951, 3.988, 19.139], [-7.893, 3.104, 19.786], [-1.375, 6.647, 19.819], [-6.299, 5.663, 19.853], [-12.832, 2.137, 19.81], [-4.716, 3.091, 19.904], [-11.252, 6.65, 19.813], [-4.134, 0.436, 20.56], [-10.667, 3.991, 20.481], [-3.512, 4.856, 21.204], [-10.054, 1.323, 21.127], [-8.517, 5.843, 21.162], [-1.947, 2.28, 21.281], [-6.895, 1.281, 21.25], [-0.368, 4.866, 21.267], [-6.342, 3.956, 21.937], [-12.833, 0.418, 21.944]]}, "structure_relaxed_in_r2scan": {"lattice_angstrom": [[0.0, 7.089, 0.0], [-13.038, 0.0, 0.0], [4.659, 0.2, 37.957]], "species": ["Ti", "Ti", "Ti", "Ti", "Ti", "Ti", "Ir", "Ir", "Ti", "Ti", "Ti", "Ti", "Ti", "Ti", "Ir", "Ir", "Ti", "Ti", "Ti", "Ti", "Ti", "Ti", "Se", "Se", "Se", "Se", "Se", "Cd", "Cd", "Se", "Cd", "Cd", "Se", "Se", "Cd", "Se", "Cd", "Cd", "Se", "Cd", "Se", "Cd", "Se", "Cd", "Se", "Cd", "Se", "Cd", "Se", "Cd", "Se", "Cd", "Se", "Cd", "Se", "Cd", "Se", "Cd", "Se", "Cd", "Se", "Cd", "Se", "Cd", "Se", "Cd", "Se", "Cd", "Se", "Cd", "Se", "Cd", "Se", "Cd", "Se", "Cd", "Se", "Cd", "Se", "Cd", "Se", "Cd", "Se", "Cd", "Se", "Cd", "Cd", "Se", "Se", "Se", "Cd", "Cd", "Cd", "Cd", "Se", "Se", "Se", "Se", "Se", "Se", "Se", "Ti", "Ti", "Ti", "Ti", "Ti", "Ti", "Ir", "Ir", "Ti", "Ti", "Ti", "Ti", "Ti", "Ti", "Ir", "Ir", "Ti", "Ti", "Ti", "Ti", "Ti", "Ti", "Ir", "Ir", "Ti", "Ti", "Ti", "Ti", "Ti", "Ti", "Ir", "Ir", "Ti", "Ti", "Ti", "Ti", "Ti", "Ti", "Ir", "Ir", "Ti", "Ti", "Ti", "Ti", "Ti", "Ti", "Ir", "Ir", "Ti", "Ti", "Ti", "Ti", "Ti", "Ti", "Ir", "Ir"], "cartesian_positions_angstrom": [[-3.768, 2.893, -15.468], [-0.666, 2.92, -15.435], [-2.259, 5.472, -15.404], [-8.792, 1.844, -15.397], [-7.141, 6.438, -15.358], [-10.306, 6.456, -15.387], [-6.568, 3.698, -14.596], [-13.101, 0.212, -14.606], [-9.32, 4.508, -14.197], [-12.458, 4.776, -14.179], [-2.639, 0.969, -14.228], [-11.133, 1.942, -14.099], [-5.887, 1.076, -14.026], [-4.467, 5.662, -13.878], [-2.268, 3.698, -13.48], [-8.744, 0.156, -13.233], [-8.121, 2.61, -12.736], [-6.894, 5.366, -12.681], [-4.654, 3.052, -12.648], [-0.432, 2.21, -12.58], [-1.516, 6.181, -12.583], [-11.308, 6.534, -12.431], [-3.996, 0.587, -12.184], [-9.192, 5.076, -11.688], [-12.682, 4.544, -11.628], [-10.308, 1.623, -11.665], [-4.956, 4.964, -11.083], [-6.86, 0.691, -11.046], [-2.346, 3.479, -10.672], [-0.661, 0.6, -10.629], [-7.004, 3.295, -10.096], [-6.486, 0.069, -8.393], [-10.888, 4.331, -8.371], [-2.178, 4.336, -8.176], [-2.029, 6.995, -8.224], [-6.609, 4.474, -7.824], [-10.832, 6.777, -7.634], [-8.916, 3.525, -6.865], [-8.651, 0.877, -6.888], [-4.352, 3.452, -6.88], [-4.246, 0.795, -7.002], [-12.942, 3.596, -6.937], [-13.012, 0.905, -6.862], [-4.346, 7.088, -4.391], [-4.346, 4.424, -4.391], [-13.038, 7.088, -4.391], [-13.038, 4.424, -4.391], [-8.692, 7.088, -4.391], [-8.692, 4.424, -4.391], [-6.519, 3.544, -3.136], [-6.519, 0.879, -3.136], [-2.173, 3.544, -3.136], [-2.173, 0.879, -3.136], [-10.865, 3.544, -3.136], [-10.865, 0.879, -3.136], [-2.173, 7.088, -0.627], [-2.173, 4.424, -0.627], [-10.865, 7.088, -0.627], [-10.865, 4.424, -0.627], [-6.519, 7.088, -0.627], [-6.519, 4.424, -0.627], [-4.346, 3.544, 0.627], [-4.346, 0.879, 0.627], [-13.038, 3.544, 0.627], [-13.038, 0.879, 0.627], [-8.692, 3.544, 0.627], [-8.692, 0.879, 0.627], [-13.038, 7.088, 3.136], [-13.038, 4.424, 3.136], [-8.692, 7.088, 3.136], [-8.692, 4.424, 3.136], [-4.346, 7.088, 3.136], [-4.346, 4.424, 3.136], [-2.173, 3.544, 4.391], [-2.173, 0.879, 4.391], [-10.865, 3.544, 4.391], [-10.865, 0.879, 4.391], [-6.519, 3.544, 4.391], [-6.519, 0.879, 4.391], [-11.06, 7.078, 6.848], [-10.981, 4.415, 6.892], [-6.454, 7.074, 6.847], [-6.322, 4.395, 6.982], [-2.157, 6.997, 6.909], [-2.271, 4.333, 6.943], [-8.67, 3.485, 7.484], [-4.229, 3.356, 8.514], [-8.761, 0.904, 7.848], [-13.098, 0.88, 8.258], [-4.361, 0.702, 8.31], [-0.146, 3.548, 8.506], [-12.672, 5.831, 9.889], [-5.79, 6.744, 10.313], [-8.322, 0.58, 10.396], [-2.537, 3.679, 10.931], [-5.982, 4.143, 11.088], [-10.25, 6.054, 11.456], [-8.992, 2.889, 11.756], [-1.506, -0.133, 11.793], [-12.369, 2.722, 11.949], [-4.496, 0.546, 12.514], [-7.968, 5.367, 12.56], [-0.521, 4.906, 12.724], [-3.983, 4.841, 12.667], [-6.9, 1.672, 12.809], [-1.735, 2.209, 12.801], [-10.526, 1.095, 12.765], [-12.823, 0.403, 13.612], [-6.163, 4.005, 13.746], [-10.388, 5.738, 14.196], [-2.664, 6.58, 14.245], [-9.099, 2.889, 14.353], [-3.948, 2.259, 14.399], [-5.923, 6.827, 14.458], [-12.414, 3.195, 14.442], [-8.464, 0.397, 14.812], [-1.991, 4.026, 14.851], [-12.805, 5.83, 15.486], [-7.872, 4.827, 15.561], [-1.428, 1.292, 15.637], [-11.327, 1.28, 15.685], [-6.258, 2.329, 15.701], [-4.742, 4.914, 15.704], [-10.627, 3.977, 16.212], [-4.137, 0.466, 16.352], [-10.032, 6.643, 16.945], [-3.511, 3.177, 17.08], [-8.461, 2.092, 17.019], [-1.952, 5.702, 16.996], [-6.928, 6.593, 17.15], [-0.454, 3.101, 17.096], [-6.282, 3.984, 17.753], [-12.823, 0.409, 17.69], [-5.662, 1.283, 18.409], [-12.205, 4.843, 18.323], [-10.635, 2.299, 18.347], [-4.082, 5.847, 18.458], [-9.09, 4.83, 18.407], [-2.55, 1.289, 18.453], [-8.459, 0.415, 19.081], [-1.932, 3.977, 19.109], [-7.836, 3.097, 19.737], [-1.309, 6.636, 19.773], [-6.266, 5.638, 19.831], [-12.805, 2.109, 19.77], [-4.708, 3.108, 19.85], [-11.242, 6.64, 19.788], [-4.089, 0.423, 20.513], [-10.627, 3.968, 20.433], [-3.431, 4.821, 21.155], [-9.97, 1.306, 21.05], [-8.468, 5.835, 21.129], [-1.908, 2.278, 21.216], [-6.876, 1.256, 21.177], [-0.332, 4.837, 21.224], [-6.285, 3.937, 21.892], [-12.774, 0.408, 21.87]]}}], "notes_on_the_results": {"notes": ["in cell 1 the two interfaces together are rich in the semiconductor's anions, as the search could choose among a face's endings and add atoms; a real contact with fewer to draw on could have another barrier", "at electron barriers under 0.16 eV the Fermi level is inside r²SCAN's own conduction band, whose electrons may hold the barrier up", "a negative interface energy may mean that the two crystals gain by reacting, or may come from where a free chemical potential was put in its range. The barrier is that of the arrangements found, and another search could give a different one", "the search could add or remove atoms at the chemical potentials given, as if from a reservoir, and the interface energy includes what that gained; had the two crystals been their only source, with pure elements left over, the same cells would give 0.51 J/m², or less if those elements reacted in turn", "the calculated gap is 0.2 to 0.4 eV narrower than the measured one"]}, "run_times": ["structure search with the learned potential PET-MAD (157 atoms): 1,466 s on 16 vCPUs (AMD EPYC).", "r²SCAN relaxation in our DFT code (157 atoms): 363 s on 16 vCPUs (AMD EPYC).", "r²SCAN single point in our DFT code (157 atoms): 267 s on 60 vCPUs (AMD EPYC)."]}